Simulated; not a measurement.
{"formula": "LaPt2Ge2", "space_group": "P4/nmm", "property": "electron–phonon coupling and superconductivity", "method": {"name": "An attempt at harmonic phonons and their coupling to the electrons by linear response in r²SCAN, without spin–orbit coupling", "program": "dft", "known_error": "In our tests, several metals that have been made had an imaginary phonon in PBEsol, and of the 48 that didn't, three had one in r²SCAN."}, "notes": ["The remaining notes are on the crystal's structure and ground state.", "A real form can lie above another if it is made at high pressure or temperature. DFT can also misrank two forms, as r²SCAN puts rutile above anatase, and hcp Co above bcc."], "caution": "The crystal's structure or ground state is in some doubt; see the notes after the results.", "values": {"electron_phonon_coupling_lambda": null, "superconducting_temperature_K": null}, "structure": {"origin_choice": 2, "cell": {"a": 4.424, "c": 9.946}, "sites": [["La", "2c", 0.25, 0.25, 0.2547], ["Pt", "2a", 0.75, 0.25, 0], ["Pt", "2c", 0.25, 0.25, 0.6208], ["Ge", "2b", 0.75, 0.25, 0.5], ["Ge", "2c", 0.25, 0.25, 0.8719]], "relaxed_in": "r²SCAN", "starting_structure": "a calculated one from the Materials Project"}, "ground_state": {"method": "r²SCAN", "program": "dft", "energy_above_hull_meV_per_atom": 12, "magnetic_order": "none"}, "notes_on_the_results": {"notes": ["No value is given. In r²SCAN it has an imaginary harmonic phonon, of 5.9i meV at q = (0.25, 0.25, 0.5) in the reciprocal axes of the cell that is given. The crystal may distort, or be held by its atoms' own motion, or the functional may be wrong. In that phonon, Pt has 74% of the atoms' mean square displacement and Ge 26%. That displacement is 100% in the plane of a and b. Of the mean square motion between Pt and its nearest neighbours (Ge), 13% is along the bonds and the rest across them. Spin–orbit coupling is left out, which may matter with Pt.", "The remaining notes are on the crystal's structure and ground state.", "The crystal lies 12 meV per atom above another structure of this formula, one from the Materials Project in space group P2_1/c."]}, "run_times": {"this_property": ["r²SCAN single point, 2 runs (10 atoms): 7 s (75 k-points) and 18 s (486 k-points) on 4 vCPUs.", "r²SCAN relaxation (10 atoms, 196 k-points, 3 steps): 14 s on 4 vCPUs (AMD EPYC).", "r²SCAN DFPT electron–phonon coupling with its ground state, Boltzmann resistivity and Eliashberg equations, stopped early after an imaginary phonon (10 atoms, 216 k-points, 8-point q-mesh): 3.0 min on 60 vCPUs (Intel Xeon).", "Together these used 3.1 vCPU-hours."]}}